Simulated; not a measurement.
{"material": "amorphous SiO₂/largely crystalline HfO₂ with an oxide layer of 75% Li and 25% Ba", "family": "dipole layers between amorphous silica and largely crystalline hafnia", "design": {"dopant": "Li", "codopant": "Ba", "share": 25}, "added_cations_1e14_per_cm2": {"Ba": 1.81, "Li": 5.44}, "method": "Learned potentials made this structure. NEP89 quenched the two films, and PET-MAD relaxed them, and then, with every mass set to 25 u, melted the middle of the stack at 5000 K, held it at 3200 K for 4.5 ps, cooled it to 1400 K in 9 ps and then to 100 K, and relaxed it. r²SCAN at 500 eV (PAW, Γ point, dipole correction) then relaxed it for up to 12 steps, towards 0.12 eV/Å. Atoms tagged 0 stayed where the potentials put them, and those tagged 2 moved as one body. The undoped stacks' and crystalline oxides' values were calculated beforehand in the DFT code, with the same PAW files. A threshold shift is the vacuum step of a blank, which is the same stack with a layer of HfO₂, less this stack's.", "check_against_measurements": "This method missed its check: for six elements, differences between mean shifts were 0.32 V off, where 0.25 was allowed and predicting no change gives 0.44. That supports a large change's direction, and not its size. The other quantities are unchecked. No measured shift was compared for Ba. No measured shift was compared for Li.", "limits": "There is no silicon channel, gate metal or fixed charge, and the layer was put at the interface by hand. The potentials have no explicit long-range electrostatics. PET-MAD's energies favour large dipoles more than r²SCAN's do, so it probably exaggerates differences between layers. The slab's free faces can set its gap. The melt's height is fixed by an assumed volume for each oxide, which the added thickness mostly repeats.", "note": "This is one small glass. Its step scatters from glass to glass by 0.6 to 1.2 V, depending on the layer, so only the mean of many is a prediction. A state's shares are as the DFT code divides it among the atoms, and another division would give other shares.", "zero_of_the_shifts": "The blank only adds HfO₂ to HfO₂, which should shift nothing, yet its vacuum step lies 0.26 ± 0.05 V from that of the stack with no layer, for an unknown cause. So the zero of these shifts is unsure by about that much, and those from the blank were mostly more negative than the measured ones.", "threshold_shift_of_all_cells_V": {"mean": -1.077, "standard_error": 0.077, "cells": 126, "mean_from_the_stack_with_no_layer": -0.805}, "r2SCAN": {"vacuum_step_hafnia_less_silica_eV": 0.304, "slab_gap_eV": 3.712, "highest_filled_state_shares": {"Si": 0.0, "O": 0.93, "Hf": 0.05, "Li": 0.01, "Ba": 0.01}, "lowest_empty_state_shares": {"Si": 0.3, "O": 0.68, "Hf": 0.0, "Li": 0.01, "Ba": 0.0}, "threshold_shift_V": -1.832, "largest_force_left_eV_per_angstrom": 0.387, "dopants": {"Ba": {"effective_coordination_number": 5.32, "oxygen_bond_angstrom": 2.733, "share_of_its_oxygens_on_Si": 0.4, "share_of_its_oxygens_on_Hf": 0.67}, "Li": {"effective_coordination_number": 3.15, "oxygen_bond_angstrom": 1.975, "share_of_its_oxygens_on_Si": 0.2, "share_of_its_oxygens_on_Hf": 0.95}}, "Si_O_Si_bridges": 46, "oxygens_on_one_Si": 4, "O_O_bonds": 0}, "structure_from_the_learned_potentials": {"cell_angstrom": [10.5, 10.5, 28.0], "elements": "Si O O O O O O O O O Si O Si O O Si Si Si O O O O Si O O O O O Si O O Si O O O Si Si O O O O O O O O Si O Si O O Si Si Si O Si Si Si Si O O Si O O Si O O O Si O O Si O O O Hf Hf Hf O O Hf Hf O O O O Hf O O O Hf O O Hf O O O Hf O O Hf Hf Hf O Hf O O O O Hf O Hf O O O Hf Hf O O O O Hf O Hf O Hf O O O O Hf O O O O O O O Hf O O O O Hf Hf O Li O Li O O Ba Li Li O Li Ba Li", "tags": "1011111110001011000010010010010011111100010010001011111110001100110001112112111111112222111212121212212112212222211121222121221212221121112112221111111111111", "positions_angstrom": [[6.796, 4.263, 11.515], [1.604, 3.578, 8.617], [9.066, 1.659, 9.525], [2.323, 2.706, 10.954], [7.683, 5.561, 11.808], [8.111, 9.86, 10.019], [6.808, 10.476, 12.506], [5.954, 4.57, 10.145], [5.631, 9.242, 10.484], [5.848, 6.997, 8.98], [1.526, 3.075, 7.084], [8.261, 9.441, 5.353], [9.2, 2.323, 10.976], [1.726, 1.472, 7.019], [9.902, 6.874, 11.924], [0.575, 7.967, 11.682], [8.939, 3.014, 5.999], [4.393, 4.19, 7.026], [9.164, 0.213, 7.476], [5.529, 4.785, 5.968], [3.88, 0.641, 10.702], [5.599, 0.946, 6.181], [9.341, 0.075, 5.858], [0.212, 9.267, 12.534], [7.541, 5.536, 7.537], [2.897, 3.779, 6.42], [4.47, 4.298, 15.093], [0.413, 10.182, 5.596], [8.28, 0.438, 8.796], [2.013, 7.333, 12.151], [4.138, 5.215, 8.259], [7.196, 8.347, 5.985], [10.306, 3.49, 10.737], [7.61, 8.108, 11.83], [1.376, 0.338, 10.094], [0.251, 0.327, 13.028], [1.598, 9.358, 9.423], [5.712, 4.08, 12.716], [1.435, 9.415, 7.836], [3.192, 10.084, 5.948], [8.231, 4.339, 5.296], [9.696, 1.254, 12.11], [5.116, 2.912, 7.722], [6.744, 0.899, 8.511], [8.482, 6.799, 9.646], [7.1, 5.345, 5.978], [7.702, 2.66, 7.023], [7.386, 6.855, 8.481], [3.075, 8.848, 9.856], [7.171, 6.848, 5.297], [1.312, 3.717, 10.196], [4.988, 5.734, 9.524], [2.386, 1.11, 11.125], [7.763, 2.968, 11.428], [4.349, 9.859, 9.776], [8.427, 6.846, 11.246], [7.04, 9.54, 11.243], [1.708, 10.411, 6.58], [7.702, 8.119, 7.514], [9.097, 1.572, 5.207], [4.783, 5.019, 13.695], [3.334, 5.277, 12.931], [4.488, 10.1, 8.177], [6.295, 1.896, 7.32], [0.576, 8.314, 10.1], [1.798, 0.84, 12.646], [5.653, 8.899, 6.003], [4.717, 10.113, 6.568], [10.487, 3.394, 6.51], [1.707, 5.192, 10.709], [2.766, 5.994, 11.593], [4.06, 6.324, 10.7], [4.745, 5.987, 22.793], [1.345, 7.902, 16.784], [5.232, 5.799, 16.429], [6.184, 9.49, 21.266], [8.739, 0.237, 16.384], [8.733, 3.407, 18.285], [10.234, 4.579, 16.331], [1.606, 0.67, 18.347], [0.031, 4.418, 18.254], [9.078, 6.372, 18.372], [6.011, 2.426, 19.19], [4.722, 4.584, 18.02], [2.303, 5.989, 22.741], [0.934, 2.489, 21.261], [9.996, 9.488, 22.792], [5.069, 0.74, 20.975], [8.085, 1.865, 15.2], [5.381, 0.483, 18.315], [6.888, 4.469, 16.705], [10.318, 7.739, 20.978], [7.454, 7.694, 18.462], [5.07, 7.738, 20.979], [0.987, 6.052, 19.109], [10.319, 4.24, 20.977], [5.636, 10.261, 14.499], [2.303, 2.489, 22.734], [8.093, 4.638, 14.294], [8.85, 4.237, 22.37], [6.187, 2.488, 21.271], [6.877, 4.142, 18.672], [9.996, 5.988, 22.792], [0.121, 7.82, 18.277], [6.638, 7.217, 16.729], [5.069, 4.237, 20.978], [2.345, 0.736, 20.779], [3.518, 1.812, 18.213], [0.935, 5.99, 21.266], [2.304, 9.492, 22.739], [3.597, 4.236, 22.367], [7.554, 2.491, 22.748], [7.597, 4.234, 20.786], [6.2, 9.291, 19.144], [3.164, 3.65, 18.802], [8.521, 3.684, 15.84], [7.597, 0.744, 20.786], [10.21, 0.931, 17.585], [7.596, 7.738, 20.785], [4.744, 9.488, 22.79], [3.597, 0.737, 22.364], [7.534, 9.7, 15.021], [6.184, 5.987, 21.268], [0.839, 9.47, 19.186], [3.598, 7.737, 22.368], [7.554, 9.492, 22.739], [5.387, 6.428, 14.204], [2.347, 4.24, 20.78], [3.969, 9.12, 14.525], [8.849, 7.738, 22.368], [9.998, 2.487, 22.79], [10.318, 0.738, 20.974], [3.526, 9.69, 18.439], [1.092, 2.663, 19.139], [4.745, 2.486, 22.793], [3.814, 7.088, 16.839], [2.055, 0.2, 16.468], [3.235, 9.068, 16.515], [7.554, 5.99, 22.741], [8.957, 8.822, 17.518], [6.417, 6.052, 19.206], [2.347, 7.738, 20.784], [0.934, 9.489, 21.265], [8.85, 0.738, 22.369], [7.311, 0.726, 17.633], [8.657, 1.367, 18.954], [5.05, 1.536, 14.223], [3.756, 8.114, 19.426], [2.039, 4.306, 17.4], [10.234, 0.397, 14.507], [2.803, 2.238, 15.147], [6.432, 2.735, 14.132], [3.887, 7.564, 13.713], [5.017, 10.35, 16.467], [8.277, 0.667, 13.673], [8.286, 7.14, 14.706], [2.179, 6.18, 16.997]]}, "structure_after_r2SCAN": {"cell_angstrom": [10.5, 10.5, 28.0], "elements": "Si O O O O O O O O O Si O Si O O Si Si Si O O O O Si O O O O O Si O O Si O O O Si Si O O O O O O O O Si O Si O O Si Si Si O Si Si Si Si O O Si O O Si O O O Si O O Si O O O Hf Hf Hf O O Hf Hf O O O O Hf O O O Hf O O Hf O O O Hf O O Hf Hf Hf O Hf O O O O Hf O Hf O O O Hf Hf O O O O Hf O Hf O Hf O O O O Hf O O O O O O O Hf O O O O Hf Hf O Li O Li O O Ba Li Li O Li Ba Li", "tags": "1011111110001011000010010010010011111100010010001011111110001100110001112112111111112222111212121212212112212222211121222121221212221121112112221111111111111", "positions_angstrom": [[6.837, 4.25, 11.472], [1.604, 3.578, 8.617], [9.076, 1.662, 9.5], [2.406, 2.738, 10.9], [7.806, 5.482, 11.704], [8.146, 9.825, 9.966], [6.837, 10.577, 12.346], [5.994, 4.537, 10.088], [5.673, 9.188, 10.448], [5.848, 6.997, 8.98], [1.526, 3.075, 7.084], [8.261, 9.441, 5.353], [9.23, 2.318, 10.952], [1.726, 1.472, 7.019], [9.975, 6.898, 11.878], [0.646, 7.97, 11.66], [8.939, 3.014, 5.999], [4.393, 4.19, 7.026], [9.164, 0.213, 7.476], [5.529, 4.785, 5.968], [3.957, 0.642, 10.683], [5.599, 0.946, 6.181], [9.341, 0.075, 5.858], [0.31, 9.275, 12.533], [7.541, 5.536, 7.537], [2.897, 3.779, 6.42], [4.681, 4.474, 15.055], [0.413, 10.182, 5.596], [8.28, 0.438, 8.796], [2.085, 7.324, 12.14], [4.138, 5.215, 8.259], [7.196, 8.347, 5.985], [10.347, 3.468, 10.732], [7.66, 8.119, 11.837], [1.456, 0.374, 10.038], [0.346, 0.357, 12.982], [1.647, 9.375, 9.417], [5.788, 4.215, 12.684], [1.435, 9.415, 7.836], [3.192, 10.084, 5.948], [8.231, 4.339, 5.296], [9.749, 1.243, 12.073], [5.116, 2.912, 7.722], [6.744, 0.899, 8.511], [8.476, 6.84, 9.648], [7.1, 5.345, 5.978], [7.702, 2.66, 7.023], [7.386, 6.855, 8.481], [3.113, 8.845, 9.858], [7.171, 6.848, 5.297], [1.341, 3.728, 10.192], [5.011, 5.713, 9.526], [2.466, 1.142, 11.075], [7.791, 2.93, 11.417], [4.396, 9.842, 9.777], [8.474, 6.839, 11.272], [7.085, 9.518, 11.199], [1.708, 10.411, 6.58], [7.702, 8.119, 7.514], [9.097, 1.572, 5.207], [4.78, 5.119, 13.593], [3.279, 5.079, 12.868], [4.488, 10.1, 8.177], [6.295, 1.896, 7.32], [0.628, 8.336, 10.086], [1.872, 0.876, 12.576], [5.653, 8.899, 6.003], [4.717, 10.113, 6.568], [10.487, 3.394, 6.51], [1.697, 5.223, 10.661], [2.777, 5.938, 11.595], [4.093, 6.274, 10.725], [5.069, 6.377, 22.527], [1.566, 8.226, 16.521], [5.508, 6.235, 16.14], [6.508, 9.88, 21.0], [9.006, 0.8, 16.172], [9.064, 3.93, 17.952], [10.87, 4.634, 16.08], [1.93, 1.023, 18.134], [0.497, 4.668, 18.033], [9.331, 6.843, 17.899], [6.218, 2.885, 18.937], [5.093, 5.04, 17.791], [2.628, 6.379, 22.476], [1.258, 2.879, 20.995], [10.32, 9.879, 22.527], [5.393, 1.13, 20.709], [8.552, 2.479, 14.943], [5.626, 0.863, 18.073], [7.088, 4.741, 16.346], [10.642, 8.129, 20.712], [7.708, 8.119, 18.144], [5.394, 8.128, 20.714], [1.224, 6.441, 18.832], [10.644, 4.63, 20.711], [5.774, 10.563, 14.33], [2.628, 2.88, 22.468], [8.747, 5.626, 14.283], [9.174, 4.628, 22.104], [6.511, 2.879, 21.005], [7.181, 4.551, 18.36], [10.32, 6.379, 22.527], [0.369, 8.21, 18.038], [6.933, 7.614, 16.396], [5.394, 4.628, 20.713], [2.669, 1.127, 20.513], [3.851, 2.162, 17.871], [1.259, 6.38, 21.001], [2.628, 9.883, 22.474], [3.922, 4.627, 22.101], [7.879, 2.882, 22.483], [7.922, 4.625, 20.52], [6.491, 9.696, 18.882], [3.689, 3.978, 18.633], [8.943, 4.305, 15.59], [7.921, 1.134, 20.52], [10.498, 1.38, 17.398], [7.92, 8.129, 20.519], [5.069, 9.878, 22.524], [3.922, 1.127, 22.098], [7.735, 10.3, 14.836], [6.508, 6.378, 21.003], [1.108, 9.854, 18.932], [3.923, 8.127, 22.102], [7.878, 9.882, 22.474], [5.201, 6.628, 13.945], [2.672, 4.631, 20.514], [4.103, 9.402, 14.326], [9.173, 8.128, 22.103], [10.322, 2.878, 22.524], [10.642, 1.128, 20.709], [3.73, 10.083, 18.248], [1.466, 3.01, 18.899], [5.069, 2.876, 22.527], [4.131, 7.478, 16.796], [2.309, 0.547, 16.243], [3.471, 9.4, 16.313], [7.879, 6.38, 22.476], [9.216, 9.325, 17.27], [6.78, 6.454, 18.933], [2.671, 8.129, 20.518], [1.258, 9.879, 20.999], [9.174, 1.128, 22.103], [7.51, 1.27, 17.371], [8.927, 1.711, 18.775], [5.163, 1.835, 14.238], [4.075, 8.461, 19.135], [2.534, 4.704, 17.312], [10.436, 0.452, 14.485], [2.738, 2.718, 15.056], [6.19, 3.167, 15.063], [3.967, 7.929, 13.392], [5.304, 10.491, 16.316], [8.219, 1.194, 13.484], [9.083, 7.98, 14.76], [2.511, 6.574, 17.006]]}, "run_times": ["melt and quench of 2 cells with the learned potential PET-MAD, 64 runs (157 atoms): 1,957 to 4,808 s each on 4 vCPUs (AMD EPYC, Intel Xeon).", "r²SCAN relaxation, 126 runs (157 atoms): 85 to 944 s each on 16 vCPUs (AMD EPYC, Intel Xeon).", "HSE06 single point, 4 runs (157 atoms): 383 to 562 s each on 16 vCPUs (AMD EPYC)."]}